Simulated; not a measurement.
{"formula": "Ba2Mg3F10", "space_group": "C2/m", "property": "spin–orbit splittings at the band edges", "method": {"name": "r²SCAN with spin–orbit coupling", "program": "dft", "known_error": "In our tests on 11 semiconductors with no atom heavier than tellurium, r²SCAN's split-off energies were typically 5% under the measured ones (in Carrier and Wei, arXiv:cond-mat/0403409), while its gaps are usually too narrow, and its spin splittings have had only one test against measurement (Sakano et al., arXiv:1205.3005)."}, "notes": ["The bands, and so the gap, were made self-consistent with spin–orbit coupling, with no atom moved.", "The crystal has an inversion, which with time reversal keeps every level twofold, so no band's spins are split.", "Coordinates of k are in the reciprocal axes of the conventional cell.", "The remaining notes are on the crystal's structure and ground state.", "The gap of a halide in r²SCAN is typically 25 to 35% too narrow, by our tests."], "structure": {"cell": {"a": 18.487, "b": 5.931, "c": 7.783, "beta": 112}, "sites": [["Ba", "4i", 0.1143, 0, 0.7203], ["Ba", "4i", 0.2172, 0, 0.3154], ["Mg", "4g", 0, 0.2465, 0], ["Mg", "4i", 0.3227, 0, 0.984], ["Mg", "4i", 0.4262, 0, 0.5456], ["F", "4e", 0.25, 0.25, 0], ["F", "4h", 0, 0.2805, 0.5], ["F", "4i", 0.0168, 0, 0.1801], ["F", "4i", 0.2634, 0, 0.7195], ["F", "4i", 0.3664, 0, 0.2566], ["F", "4i", 0.4781, 0, 0.8179], ["F", "8j", 0.1107, 0.2473, 0.0263], ["F", "8j", 0.148, 0.262, 0.4736]], "relaxed_in": "r²SCAN", "starting_structure": "a calculated one from the Materials Project"}, "values": {"r²SCAN_gap_without_the_coupling_eV": 8.2, "r²SCAN_gap_with_the_coupling_eV": 8.2, "valence_top_at": "zone-boundary point k = (1, 0, −0.5)", "conduction_bottom_at": "Γ", "valence_spin_splitting_meV": 0, "valence_spin_splitting_coefficient_α_eV_Å": 0, "conduction_spin_splitting_meV": 0, "conduction_spin_splitting_coefficient_α_eV_Å": 0}, "ground_state": {"method": "r²SCAN", "program": "dft", "energy_above_hull_meV_per_atom": 0, "magnetic_order": "none"}, "notes_on_the_results": {"notes": ["Without the coupling, neither edge is a threefold level that lies clear of the other bands, so no split-off energy is given."]}, "run_times": {"this_property": ["r²SCAN+SOC single point with band energies (30 atoms, 24 k-points, with a search for the band edges over many further k-points): 31 s on 16 vCPUs (AMD EPYC)."]}}